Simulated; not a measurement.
{"formula": "C3H12Li2N6O7S", "space_group": "C2/c", "property": "refractive index and optical absorption", "method": {"name": "r²SCAN+rVV10 by independent particles, moved to HSE06's gap, without excitons, local fields, phonons or spin–orbit coupling", "program": "dft", "known_error": "In our tests on 54 crystals with direct gaps over 1.2 eV, it missed the refractive index measured below the gap by 3% on average, while Abbe numbers were about a quarter too high, and absorption near the edge was often only half the measured."}, "notes": ["Local fields would lower the index and the absorption most for light polarised perpendicular to its chains.", "The onsets share the error of HSE06's gap. In our tests on 19 crystals other than halides to which it gave over 6 eV, HSE06 missed the measured gap, mostly an edge of absorption, by 0.65 eV on average, and was usually too narrow.", "The remaining notes are on the crystal's structure and ground state.", "The gap in r²SCAN+rVV10 is typically 20 to 30% too narrow, by our tests."], "values": {"refractive_index_at_long_wavelengths": 1.57, "electronic_permittivity": 2.47, "refractive_index_at_589_nm": 1.59, "refractive_index_at_589_nm_by_polarisation": {"nearly perpendicular to the ab plane": 1.55, "along b": 1.57, "at 9° from a": 1.64}, "birefringence_at_long_wavelengths": 0.084, "birefringence_at_589_nm": 0.088, "abbe_number": 60, "onset_of_direct_absorption_at_1_per_μm_eV": 7.31, "onset_above_band_gap_eV": 0.21, "onset_of_direct_absorption_at_10_per_μm_eV": 7.5, "direct_absorption_at_589_nm_per_μm": 0, "efficiency_of_an_ideal_solar_cell_0.5_μm_thick_by_direct_absorption_percent": 0.0}, "structure": {"cell": {"a": 17.01, "b": 9.178, "c": 7.678, "beta": 112.79}, "sites": [["Li", "8f", 0.0707, 0.1923, 0.1695], ["C", "4e", 0, 0.4586, 0.25], ["C", "8f", 0.2455, 0.3312, 0.2362], ["O", "4e", 0, 0.3219, 0.25], ["O", "8f", 0.0042, 0.1755, 0.9093], ["O", "8f", 0.0771, 0.0121, 0.3059], ["O", "8f", 0.176, 0.2907, 0.243], ["N", "8f", 0.0639, 0.4646, 0.7306], ["N", "8f", 0.1796, 0.209, 0.6285], ["N", "8f", 0.247, 0.4159, 0.0949], ["H", "8f", 0.0522, 0.3593, 0.6865], ["H", "8f", 0.1043, 0.4753, 0.1912], ["H", "8f", 0.1248, 0.1588, 0.617], ["H", "8f", 0.1816, 0.2478, 0.5066], ["H", "8f", 0.1915, 0.433, 0.9839], ["H", "8f", 0.1967, 0.0496, 0.9073], ["S", "4e", 0, 0.9194, 0.25]], "relaxed_in": "r²SCAN+rVV10", "starting_structure": "a calculated one from the Materials Project"}, "ground_state": {"method": "r²SCAN+rVV10", "program": "dft", "energy_above_hull_meV_per_atom": 2, "magnetic_order": "none"}, "notes_on_the_results": {"notes": ["Every transition is moved up by 1.16 eV, which makes the least direct gap 7.10 eV, as in HSE06. That is also its band gap.", "The transition across r²SCAN+rVV10's least direct gap, at Γ, is weak: its Kane energy 2|p|²/m is 0.04 eV, as a mean over polarisations. The first transition at that point whose mean Kane energy is 1 eV or more lies 0.69 eV higher.", "Some polarisation reaches 1 per μm at 7.27 eV, and at 7.39 eV all of them do, a spread of 0.12 eV. The first polarisation lies at 55° from c and the last at 28° from a, 86° apart.", "Up to 14 eV, the mean ε₂, smoothed, has peaks of 4.2 at 8.0 eV and 2.1 at 11.6 eV."]}, "run_times": {"this_property": ["HSE06 single point with band energies (62 atoms, 12 k-points, bands at 3 k-points): 40 s on 16 vCPUs (AMD EPYC).", "r²SCAN+rVV10 single point with independent-particle optics, 2 runs (62 atoms, 32 k-points): 33 s (1 k-point for the optics, 104 empty bands) and 9.8 min (149 empty bands) on 16 vCPUs (AMD EPYC).", "Together these used 2.9 vCPU-hours."]}}